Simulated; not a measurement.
{"formula": "Cr6GaGe", "space_group": "Pm-3", "property": "relaxed structure and formation energy", "method": {"name": "r²SCAN", "program": "dft", "known_error": "On magnetic metals in our tests, it missed measured formation enthalpies by 0.08 eV per atom and volumes by 2% on average. Its competing phases and elements may have used any of our builds. Put on one zero, their energies agreed within 0.13 meV per atom in nine of ten, but about one magnetic run in fifty ended in another state."}, "notes": ["A learned potential took the relaxation's first steps, and DFT finished it. No distortion of lower symmetry was looked for, except any that an order of spins or orbitals brings, so the crystal may be unstable against one.", "The hull is built from a list of measured and predicted phases of these elements, in the same method. Most of those were relaxed by a learned potential and then loosely by DFT, which in a few left the potential's cell as it was.", "In our tests the cohesive energies of 22 transition metals missed by 0.4 eV per atom on average, and a compound carries its elements' errors in proportion.", "The states at the Fermi level are averaged over about 0.1 eV.", "Our list of phases has no other structure of this formula, so none was compared.", "r²SCAN puts the magnetic metals Cr, Fe and Co too low in energy beside many of their compounds, so one that has been made can seem unstable, most of all where that element is among its competing phases. In our tests, the formation energies of CoSb, Co₂P, Zr₂Co, HfCo₂, FeGe, FeSi and Cr₃Si lay about 0.1 to 0.2 eV per atom above measured ones, but those of Pt's alloys with Cr or Fe (CrPt₃, FePt, FePt₃ and Fe₃Pt) lay about as far below.", "r²SCAN can give a metal moments that are too large, or that the real one lacks, and can choose the wrong order."], "caution": "Some of these results are doubtful; see the notes after them.", "values": {"formation_energy_eV_per_atom": 0.029, "energy_above_hull_meV_per_atom": 79, "cohesive_energy_eV_per_atom": 3.43, "band_gap_eV": 0.0, "states_at_fermi_level_per_eV_per_atom": 0.48, "unenhanced_sommerfeld_coefficient_mJ_per_K2_per_mol_of_atoms": 1.13, "density_g_per_cm3": 7.2, "volume_Å3_per_atom": 13.1, "magnetic_order": "antiferromagnetic", "kind_of_order_is_decided_in_this_method": true, "net_moment_μB_per_formula_unit": 0.0, "dimensions_of_bonding": 3, "is_polar": false, "nearest_neighbours_Å": {"Cr–Cr": 2.35, "Cr–Ge": 2.63, "Cr–Ga": 2.64}, "neighbours": {"Cr": "10 Cr (1 at 2.35, 1 at 2.36 and 8 at 2.89 Å), 2 Ge at 2.63 Å and 2 Ga at 2.64 Å", "Ga": "12 Cr at 2.64 Å [icosahedron]", "Ge": "12 Cr at 2.63 Å [icosahedron]"}, "lowest_mixture_of_other_formulas": [{"formula": "Cr5GaGe2", "space_group": "I4/mcm", "share_of_atoms": 0.5, "formation_energy_eV_per_atom": -0.06, "structure_is_from": "our own calculations"}, {"formula": "Cr4Ga", "space_group": "I4/m", "share_of_atoms": 0.312, "formation_energy_eV_per_atom": -0.062, "structure_is_from": "Alexandria"}, {"formula": "Cr", "share_of_atoms": 0.188}], "energy_above_that_mixture_meV_per_atom": 79}, "structure": {"cell": {"a": 4.715}, "sites": [["Cr", "6f", 0.2506, 0, 0.5], ["Ga", "1a", 0, 0, 0], ["Ge", "1b", 0.5, 0.5, 0.5]], "relaxed_in": "r²SCAN", "before_relaxation": {"source": "a calculated one from the Open Quantum Materials Database", "space_group": "Pm-3", "cell": {"a": 4.574}, "sites": [["Cr", "6f", 0.2501, 0, 0.5], ["Ga", "1a", 0, 0, 0], ["Ge", "1b", 0.5, 0.5, 0.5]]}}, "notes_on_the_results": {"notes": ["The formation energy is relative to antiferromagnetic bcc Cr, α-Ga and diamond Ge.", "In its magnetic order, a distortion strains the crystal by up to 1.1%, which is averaged out in the structure that is given."]}, "run_times": {"relaxation_and_ground_state": ["The learned potential PET-OMat, first guess at the structure, which DFT may not use (8 atoms): 7 s on 4 vCPUs (AMD EPYC).", "r²SCAN single point, 17 runs (8 atoms): from 8 s (432 k-points, light settings) to 45 s (432 k-points, spin-polarised, light settings) on 4 vCPUs (Intel Xeon), summing to 8.0 min.", "r²SCAN single point, 15 runs (spin-polarised): from 7 s (16 atoms, 6×6×6 k-mesh, light settings) to 60 s (16 atoms, 384 k-points) on 16 vCPUs, summing to 4.9 min.", "r²SCAN relaxation (8 atoms, 432 k-points, 4 steps): 15 s on 4 vCPUs (Intel Xeon).", "r²SCAN relaxation, 5 runs (spin-polarised): from 13 s (8 atoms, 432 k-points, 6 steps) to 71 s (16 atoms, 180 k-points, 9 steps) on 16 vCPUs, summing to 2.7 min.", "r²SCAN single point with band energies (8 atoms, 864 k-points, bands at 342 k-points, spin-polarised): 17 s on 16 vCPUs (AMD EPYC).", "Together these used 2.7 vCPU-hours."]}}